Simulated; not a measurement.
{"formula": "RaSr3Sn2", "space_group": "Pmc2_1", "property": "Mössbauer parameters", "of": {"nucleus": "119Sn"}, "method": {"name": "r²SCAN", "program": "dft", "known_error": "In our tests its isomer shifts missed 27 measured ones by 0.12 mm/s on average, and its splittings were typically a quarter off, and too large for tin(II)."}, "notes": ["The parameters are for atoms at rest. Velocities are for the γ ray of 23.87 keV. The splitting has the sign of eQVzz, for the excited level's tabulated quadrupole moment Q of −132 mb (Stone, IAEA, INDC(NDS)-0833, 2021). A site's number counts its element's sites in the structure's order.", "The isomer shift is against CaSnO₃ or SnO₂, from the density at the nucleus by a straight line that is fitted to the measured shifts of 27 sites. How well it ranks similar crystals hasn't been tested.", "Spin–orbit coupling is left out, which can move the gradients at and beside Sn. In our tests it moved some heavy elements' by next to nothing, and Bi's in Bi₂Se₃ by over half.", "The remaining notes are on the crystal's structure and ground state.", "Nearly all the compounds of Ra from which the hull is built are copies of like elements' compounds, so a missing competing phase is likelier than usual."], "caution": "The crystal's structure or ground state is in some doubt; see the notes after the results.", "structure": {"cell": {"a": 5.464, "b": 10.162, "c": 8.873}, "sites": [["Ra", "2a", 0, 0.0718, 0], ["Sr", "2a", 0, 0.3288, 0.3733], ["Sr", "2b", 0.5, 0.1801, 0.6698], ["Sr", "2b", 0.5, 0.429, 0.0472], ["Sn", "2a", 0, 0.3611, 0.7565], ["Sn", "2b", 0.5, 0.1492, 0.2823]], "relaxed_in": "r²SCAN", "starting_structure": "a guess, made by putting other elements into another crystal's structure, with its cell estimated from like compounds, by learned potentials and a fit to DFT's volumes"}, "values": {"sites": {"Sn1": {"isomer_shift_mm_per_s": 1.87, "quadrupole_splitting_mm_per_s": 0.14, "Vzz_1e21_V_per_m2": -1.64, "asymmetry": 0.51, "Vzz_axis": "at 21° to its shortest bond (to Sr)"}, "Sn2": {"isomer_shift_mm_per_s": 1.84, "quadrupole_splitting_mm_per_s": 0.39, "Vzz_1e21_V_per_m2": -4.5, "asymmetry": 0.6, "Vzz_axis": "along a"}}, "mean_isomer_shift_mm_per_s": 1.86}, "ground_state": {"method": "r²SCAN", "program": "dft", "energy_above_hull_meV_per_atom": 12, "magnetic_order": "none"}, "notes_on_the_results": {"notes": ["By Löwdin's projections, Sn1's valence shell holds 1.34 s and 3.39 p electrons, of which the p orbital along the axis of Vzz holds 1.13 electrons, and the two across it 1.13 each on average; Sn2's valence shell holds 1.33 s and 3.37 p electrons, of which the p orbital along the axis of Vzz holds 1.14 electrons, and the two across it 1.11 each on average. These counts move charge from anions to cations, so they compare only between sites with like neighbours, and to about 0.03 electron. In our tests an imbalance of under 0.2 electron followed the gradient poorly. In a few test crystals an s electron was worth about +3.6 mm/s of shift, and a p electron −0.4.", "The remaining notes are on the crystal's structure and ground state.", "In r²SCAN, a gap as narrow as this crystal's is often half the real one, or less."]}, "run_times": {"this_property": ["r²SCAN single point with electric field gradients (12 atoms, 90 k-points): 72 s on 4 vCPUs (Intel Xeon).", "r²SCAN single point (12 atoms, 90 k-points): 1.8 min on 4 vCPUs (Intel Xeon).", "Together these used 12 vCPU-minutes."]}}